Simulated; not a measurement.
{"formula": "AgAu2O4", "space_group": "I4_1/a", "property": "infrared spectrum", "method": {"name": "r²SCAN, from the harmonic vibrations at Γ and the Born charges, with those charges from Berry phases, and with the electronic permittivity in HSE06", "program": "dft", "known_error": "In our tests of r²SCAN on 200 measured infrared and Raman lines of 41 crystals, half of the frequencies were within 1.6% and nine in ten within 7%, soft ones worst, but no intensity was compared with a measurement; none of those tests was on a magnet."}, "notes": ["In our tests HSE06's electronic permittivity was 5% below the measured one in MnO, and 7 to 25% below PBEsol+U's in four oxides.", "By symmetry, the optical modes are 3Ag + 4Bg + 4Eg, seen in Raman spectra alone; 6Au + 6Eu, seen in infrared spectra alone; and 6Bu, seen in neither.", "Only a few kinds of bond are examined in naming a mode's motion, so it may also stretch others.", "The lines are at their harmonic, transverse frequencies. Stability away from Γ wasn't calculated. Intensities are areas, averaged over directions and for a mole of the formula as it's written. A relative one has the largest as 100, and is null where symmetry forbids the line. Brackets give the direction of the field that is absorbed. Only the main shares of the kinetic energy are given.", "The values leave out spin–orbit coupling.", "The remaining notes are on the crystal's structure and ground state.", "r²SCAN can choose the wrong magnetic order, or give one to a crystal that really has none."], "caution": "The crystal's structure or ground state is in some doubt; see the notes after the results.", "structure": {"origin_choice": 2, "cell": {"a": 5.854, "c": 10.6}, "sites": [["Ag", "4a", 0, 0.25, 0.125], ["Au", "8d", 0, 0, 0.5], ["O", "16f", 0.1891, 0.0405, 0.344]], "relaxed_in": "r²SCAN", "starting_structure": "a calculated one from the Open Quantum Materials Database"}, "values": {"infrared_active_lines": 12, "strongest_line_cm-1": 613, "its_intensity_km_per_mol": 1070, "total_intensity_km_per_mol": 2647, "highest_polar_longitudinal_frequency_cm-1": 672, "lines": [{"frequency_cm-1": 71, "symmetry": "Au (∥ c)", "relative_intensity": 2, "raman_active": false, "kinetic_energy": "Ag 78%, Au 20%"}, {"frequency_cm-1": 82, "symmetry": "Bg", "relative_intensity": null, "raman_active": true, "kinetic_energy": "Ag 99%"}, {"frequency_cm-1": 103, "symmetry": "Bu", "relative_intensity": null, "raman_active": false, "kinetic_energy": "Au 87%"}, {"frequency_cm-1": 119, "symmetry": "Eu (⊥ c)", "relative_intensity": 0, "raman_active": false, "kinetic_energy": "Au 93%"}, {"frequency_cm-1": 136, "symmetry": "Eg", "relative_intensity": null, "raman_active": true, "kinetic_energy": "Ag 86%"}, {"frequency_cm-1": 142, "symmetry": "Au (∥ c)", "relative_intensity": 0, "raman_active": false, "kinetic_energy": "Au 91%"}, {"frequency_cm-1": 143, "symmetry": "Eu (⊥ c)", "relative_intensity": 11, "raman_active": false, "kinetic_energy": "Au 50%, Ag 47%"}, {"frequency_cm-1": 145, "symmetry": "Au (∥ c)", "relative_intensity": 0, "raman_active": false, "kinetic_energy": "Au 92%"}, {"frequency_cm-1": 149, "symmetry": "Bu", "relative_intensity": null, "raman_active": false, "kinetic_energy": "Au 96%"}, {"frequency_cm-1": 198, "symmetry": "Ag", "relative_intensity": null, "raman_active": true, "kinetic_energy": "O 100%"}, {"frequency_cm-1": 199, "symmetry": "Eu (⊥ c)", "relative_intensity": 2, "raman_active": false, "kinetic_energy": "Au 66%, Ag 28%"}, {"frequency_cm-1": 232, "symmetry": "Bu", "relative_intensity": null, "raman_active": false, "kinetic_energy": "Au 98%"}, {"frequency_cm-1": 280, "symmetry": "Eg", "relative_intensity": null, "raman_active": true, "kinetic_energy": "O 88%"}, {"frequency_cm-1": 296, "symmetry": "Bg", "relative_intensity": null, "raman_active": true, "kinetic_energy": "O 99%"}, {"frequency_cm-1": 351, "symmetry": "Au (∥ c)", "relative_intensity": 3, "raman_active": false, "kinetic_energy": "O 94%"}, {"frequency_cm-1": 355, "symmetry": "Bu", "relative_intensity": null, "raman_active": false, "kinetic_energy": "O 93%"}, {"frequency_cm-1": 365, "symmetry": "Eu (⊥ c)", "relative_intensity": 2, "raman_active": false, "kinetic_energy": "O 92%"}, {"frequency_cm-1": 441, "symmetry": "Bg", "relative_intensity": null, "raman_active": true, "kinetic_energy": "O 100%", "motion": "stretches Au–O"}, {"frequency_cm-1": 468, "symmetry": "Ag", "relative_intensity": null, "raman_active": true, "kinetic_energy": "O 100%", "motion": "stretches Au–O"}, {"frequency_cm-1": 472, "symmetry": "Eg", "relative_intensity": null, "raman_active": true, "kinetic_energy": "O 98%", "motion": "stretches Au–O"}, {"frequency_cm-1": 542, "symmetry": "Bu", "relative_intensity": null, "raman_active": false, "kinetic_energy": "O 95%", "motion": "stretches Au–O"}, {"frequency_cm-1": 554, "symmetry": "Eu (⊥ c)", "relative_intensity": 63, "raman_active": false, "kinetic_energy": "O 91%", "motion": "stretches Au–O"}, {"frequency_cm-1": 554, "symmetry": "Au (∥ c)", "relative_intensity": 4, "raman_active": false, "kinetic_energy": "O 87%", "motion": "stretches Au–O"}, {"frequency_cm-1": 582, "symmetry": "Ag", "relative_intensity": null, "raman_active": true, "kinetic_energy": "O 100%", "motion": "stretches Au–O"}, {"frequency_cm-1": 595, "symmetry": "Eg", "relative_intensity": null, "raman_active": true, "kinetic_energy": "O 100%", "motion": "stretches Au–O"}, {"frequency_cm-1": 612, "symmetry": "Eu (⊥ c)", "relative_intensity": 60, "raman_active": false, "kinetic_energy": "O 91%", "motion": "stretches Au–O"}, {"frequency_cm-1": 613, "symmetry": "Au (∥ c)", "relative_intensity": 100, "raman_active": false, "kinetic_energy": "O 91%", "motion": "stretches Au–O"}, {"frequency_cm-1": 621, "symmetry": "Bu", "relative_intensity": null, "raman_active": false, "kinetic_energy": "O 94%", "motion": "stretches Au–O"}, {"frequency_cm-1": 622, "symmetry": "Bg", "relative_intensity": null, "raman_active": true, "kinetic_energy": "O 100%", "motion": "stretches Au–O"}]}, "ground_state": {"method": "r²SCAN", "program": "dft", "energy_above_hull_meV_per_atom": 0, "magnetic_order": "ferromagnetic"}, "notes_on_the_results": {"notes": ["The Born charges, as means over directions and each element's atoms, are 2.54 for Ag, 1.73 for Au and −1.50 for O. A line's dipole needn't follow from the mean Born charges, since their principal values run from 1.52 to 3.05 for Ag, from −0.30 to 2.79 for Au and from −2.52 to −0.37 for O.", "The remaining notes are on the crystal's structure and ground state.", "Without a U, the gap in r²SCAN of a compound with moments on an open d shell can be several times too narrow."]}, "run_times": {"this_property": ["r²SCAN finite-difference Γ-point phonons with their ground state (14 atoms, 200 k-points, spin-polarised): 6.8 min on 16 vCPUs (Intel Xeon).", "r²SCAN single point with Berry-phase polarisation, 12 runs (14 atoms, 7×7×7 k-mesh, spin-polarised): 15 s to 1.8 min each on 16 vCPUs (Intel Xeon), summing to 14 min.", "HSE06 single point (14 atoms, 4×4×4 k-mesh, spin-polarised): 55 s on 16 vCPUs (Intel Xeon).", "HSE06 DFPT permittivity and Born charges with their ground state (14 atoms, 4×4×4 k-mesh, further k-points of its own for the field's response, spin-polarised): 9.3 min on 32 vCPUs (Intel Xeon).", "Together these used 11 vCPU-hours."]}}